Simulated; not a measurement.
{"formula": "Ba4SbOTe", "space_group": "Cmcm", "property": "band gap", "method": {"name": "HSE06, without phonons or spin–orbit coupling", "program": "dft", "known_error": "In our tests HSE06 closed several narrow gaps, of up to 0.3 eV, and an optical one of 0.75 eV. A zero can also be false where the real crystal has a lower symmetry."}, "notes": ["The calculation keeps the crystal's symmetry, so it could miss a gap that needs orbitals or charges to order, or atoms to pair."], "values": {"band_gap_eV": 0.0, "band_gap_with_spin_orbit_eV": null}, "structure": {"cell": {"a": 7.323, "b": 18.718, "c": 7.272}, "sites": [["Ba", "4c", 0, 0.0679, 0.25], ["Ba", "4c", 0, 0.4158, 0.25], ["Ba", "8d", 0.25, 0.25, 0], ["Sb", "4c", 0, 0.8863, 0.25], ["O", "4c", 0, 0.2762, 0.25], ["Te", "4c", 0, 0.6114, 0.25]], "relaxed_in": "r²SCAN+rVV10", "starting_structure": "a calculated one from the Alexandria database"}, "ground_state": {"method": "r²SCAN+rVV10", "program": "dft", "energy_above_hull_meV_per_atom": 66, "band_gap_eV": 0.0, "band_gap_with_spin_orbit_eV": 0.0, "magnetic_order": "none"}, "notes_on_the_results": {"notes": ["HSE06 with spin–orbit coupling wasn't run, since so plain a metal would have no gap with it either."]}, "run_times": {"this_property": ["HSE06 single point with band energies (14 atoms, 36 k-points, bands at 7 k-points): 51 s on 32 vCPUs (Intel Xeon)."]}}